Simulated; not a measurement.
{"property": "migration barrier, by several methods", "host": "LaAlO3", "host_structure": "rhombohedral", "defect": "interstitial Ag", "charge": 2, "unpaired_electrons": 1, "definition": "The highest point of the lowest path that was found on which the guest can travel without end in at least one direction, counted from the defect's lowest form (a form is a relaxed local minimum), at a fixed charge and spin. As for diffusion in equilibrium, the path needn't pass through that form, though a guest that starts there has to get out of it first. The guest may take a host atom's site while that atom stays beside it (within 3.3 Å for the lowest form, unless the path has a lower one, and about 4.7 Å on the way, or 0.3 Å more in the larger cell). It leaves out the energy to form the defect, and any trapping at others. That path is r²SCAN's, for travel in all three dimensions, to within about 0.05 eV. A rough first look in r²SCAN tried the charges +2, +1 and 0, and set aside 0, for which it had no lowest form that held its carriers. This one was taken as the lowest of the rest over part of the gap. It needn't be the stable one at a given Fermi level.", "in_every_method": "The structures are r²SCAN's, in fixed supercells on the host's r²SCAN lattice, and the other methods' values are at those. A method shares the doubts of those that it builds on. There is no zero-point, thermal or spin–orbit term, and the two functionals have no added dispersion term. The number of unpaired electrons is held. A charged cell has a uniform background, and no correction, which would nearly cancel in a barrier.", "check_against_measurements": "The only measured barriers of interstitials in oxides were of H, Li and He in TiO₂, SnO₂ and In₂O₃. The methods agreed far better with each other than with those. The search can miss a lower form or path, which no later method would mend, and a measured barrier can include trapping or be along a harder direction.", "methods": [{"method": "r²SCAN", "program": "dft", "how": "Plane-wave PAW DFT, on the host's r²SCAN lattice, with the supercell fixed and all atoms free. Forms were relaxed from many starts and joined by climbing-image elastic bands, in r²SCAN at 420 eV, in 80 sites with one mean-value k-point. The search then went on from its low forms and hops in 270 sites with the Γ point. In all it took 50 relaxations and 27 bands in r²SCAN. r²SCAN's barrier is from single points on the deciding structures, at 520 eV with one mean-value k-point. Those runs were made earlier, and aren't among the times below.", "known_error": "It missed 5 measured barriers in oxides by 0.42 eV on average (at worst 1.16 too low).", "barrier_eV": 1.87}, {"method": "HSE06", "program": "dft", "how": "r²SCAN's value, plus the change from r²SCAN to HSE06 in self-consistent single points, in 80 sites at 520 eV with one mean-value k-point.", "known_error": "It missed 5 measured barriers in oxides by 0.44 eV on average (at worst 1.17 too low).", "barrier_eV": 1.73}, {"method": "RPA+ on r²SCAN's orbitals", "program": "dft", "how": "r²SCAN's value, plus the change from r²SCAN to exact exchange with random-phase correlation and a local short-range correction, evaluated once on r²SCAN's orbitals. That is for the whole cell of 80 sites at 500 eV, without the cores' correlation, at the one k-point (½, ½, 0).", "known_error": "It missed 5 measured barriers in oxides by 0.47 eV on average (at worst 1.16 too low). Another k-point moved its change by up to 0.24 eV in a test with a small gap, and by 0.03 or less in four others.", "doubts": ["Some of these results are doubtful; see the notes after them."], "barrier_eV": 1.87, "each_run_with_its_scf": ["17.6 minutes on 32 vCPUs, with 24 GiB", "18.1 minutes on 32 vCPUs, with 24 GiB"], "notes_on_the_results": {"doubts": ["The program warned of lost_moment, as given below."]}}, {"method": "RPA+ on HSE06's orbitals", "program": "dft", "how": "HSE06's value, plus the change from HSE06 to exact exchange with random-phase correlation and a local short-range correction, evaluated once on HSE06's orbitals. That is for the whole cell of 80 sites at 500 eV, without the cores' correlation, at the one k-point (½, ½, 0).", "known_error": "It missed 5 measured barriers in oxides by 0.47 eV on average (at worst 1.16 too low). Other k-points moved its change by up to 0.05 eV in five hops in Si and Ge.", "doubts": ["Some of these results are doubtful; see the notes after them."], "barrier_eV": 1.88, "each_run_with_its_scf": ["25.0 minutes on 32 vCPUs, with 36 GiB", "23.3 minutes on 32 vCPUs, with 36 GiB"], "notes_on_the_results": {"doubts": ["The program warned of lost_moment, as given below."]}}, {"method": "CCSD(T) embedded in RPA+", "program": "dft", "how": "The value in RPA+ on HSE06's orbitals, plus the change when coupled cluster with singles, doubles and perturbative triples replaces it for 57 electrons on and around 1 Ag, 5 O and 2 Al, in the same cell and at the same k-point. It keeps about 8 to 11 virtual natural orbitals for each occupied one, with an MP2 correction for more. The rest of the crystal stays in RPA+.", "known_error": "It missed 5 measured barriers in oxides by 0.46 eV on average (at worst 1.13 too low). A larger region or more virtual orbitals moved it by up to 0.03 eV in five simple closed-shell hops.", "doubts": ["Some of these results are doubtful; see the notes after them."], "barrier_eV": 1.93, "each_run_with_its_scf_and_rpa": ["64.8 minutes on 60 vCPUs, with 91 GiB", "68.0 minutes on 60 vCPUs, with 91 GiB"], "notes_on_the_results": {"doubts": ["The program warned of lost_moment, as given below."]}}], "warnings_in_those_runs": {"lost_moment": "An atom or the cell lost its initial magnetic moment.", "correlation_precision": "With these settings, the correlated method runs partly below double precision."}, "structures": {"about": "r²SCAN's places in the smaller cell, in Å, of the atoms near the change, at the minimum and then at the saddle, where like atoms are paired by nearness. The saddle needn't lie beside the minimum, so the arrows needn't show a single hop, and an atom's periodic image may be nearer to the guest than the place that is shown. A star marks CCSD(T)'s region.", "unit_cell_ang": [[5.368, 0.0, 0.0], [-2.684, 4.649, 0.0], [0.0, 0.0, 13.11]], "supercell_ang": [[5.368, 3.099, 8.74], [-5.368, 3.099, 8.74], [0.0, -6.198, 8.74]], "atoms": ["Ag* 0.00 0.00 0.00 → -0.90 -0.06 -0.58", "O* -1.45 0.74 -1.25 → -0.89 1.89 -0.85", "Al* 0.00 1.60 -2.24 → 0.14 1.65 -2.34", "Al* -2.76 0.00 0.00 → -3.07 -0.06 0.19", "O* -0.12 3.07 -1.00 → 0.34 3.43 -1.33", "O* -1.45 -0.88 1.15 → -1.68 -0.89 1.29", "O* 1.45 0.88 -1.15 → 1.54 0.96 -1.25", "O* 1.45 -0.74 1.25 → 1.06 -0.72 0.83", "La -2.68 3.08 -1.09 → -2.79 3.14 -1.11", "O -2.78 -1.60 -1.06 → -2.68 -1.46 -1.09", "La -0.02 2.08 1.45 → 0.10 1.74 1.33", "La 0.02 -2.08 -1.45 → 0.27 -2.09 -1.29", "La -2.69 -0.01 -3.29 → -2.71 -0.01 -3.31", "O -1.32 2.29 -3.32 → -1.38 2.21 -3.29", "O -4.04 0.81 -1.04 → -3.89 0.84 -1.16", "O 0.12 -0.01 -3.31 → -0.06 -0.08 -3.09", "O -2.52 1.60 1.06 → -2.84 1.45 1.20", "O -1.33 4.05 1.23 → -1.40 3.83 0.97", "Al 0.00 -1.60 2.24 → -0.03 -1.54 2.13", "Al 2.76 0.00 0.00 → 2.61 0.00 -0.01", "Al 0.00 4.72 -0.02 → 0.00 4.71 0.02", "O 2.52 -1.60 -1.06 → 2.69 -1.55 -1.20", "O 0.13 -3.07 1.00 → -0.05 -3.15 1.09"]}, "run_times": ["r²SCAN single point, in the DFT code, 2 runs (81 atoms): 16 s each on 16 vCPUs (AMD EPYC).", "HSE06 single point, in the DFT code, 2 runs (81 atoms): 71 s each on 16 vCPUs (AMD EPYC).", "RPA+ single point on r²SCAN's orbitals, in the DFT code, 2 runs (81 atoms): 1,057 to 1,091 s each on 32 vCPUs (AMD EPYC).", "RPA+ single point on HSE06's orbitals, in the DFT code, 2 runs (81 atoms): 1,399 to 1,501 s each on 32 vCPUs (AMD EPYC).", "CCSD(T) within RPA+ single point on HSE06's orbitals, in the DFT code, 2 runs (81 atoms): 3,887 to 4,084 s each on 60 vCPUs (Intel Xeon)."]}